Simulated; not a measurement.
{"formula": "HgZnSeS", "space_group": "R3m", "property": "dielectric response", "method": {"name": "r²SCAN perturbation theory for the field, and r²SCAN+rVV10 finite displacements for the vibrations, at 0 K", "program": "dft", "known_error": "In our tests against measurements, in r²SCAN, electronic permittivities of main-group and closed-shell compounds were typically 4% too high (65 crystals), and static ones under 20 were 4% off (85, mostly measured at room temperature)."}, "notes": ["In our tests on crystals that have gaps under 1.5 eV and no Pb or Bi, the electronic permittivity was up to 40% off.", "The indices and the reflectance, at normal incidence, hold well below the gap and above the vibrations, and the polarisability is by Clausius and Mossotti's relation. A single permittivity is a mean over directions, and the single index and the reflectance follow from the mean electronic permittivity. The principal indices are listed lowest first, and the birefringence is their spread.", "Tensors have x along a and y in the plane of a and b, and a Born tensor is that of the atom at its site's listed position, with a row for each direction of the field.", "The listed frequencies are harmonic, at Γ and transverse, with each degenerate set given once. Stability away from Γ wasn't calculated.", "The static permittivity is for a cell that keeps its shape, so it leaves out any part from a piezoelectric strain.", "The values leave out spin–orbit coupling.", "The remaining notes are on the crystal's structure and ground state.", "Without spin–orbit coupling, a narrow gap in r²SCAN+rVV10 of a compound of Sb, Te, Hg or Tl can be too wide as well as too narrow."], "caution": "Some of these results are doubtful; see the notes after them.", "values": {"static_permittivity": 14.2, "electronic_permittivity": 7.93, "ionic_permittivity": 6.22, "refractive_index": 2.82, "principal_refractive_indices": [2.795, 2.795, 2.857], "birefringence": 0.062, "reflectance_below_the_gap": 0.227, "electronic_polarisability_Å3_per_formula_unit": 15.9, "static_permittivity_tensor": [[14.7, 0, 0], [0, 14.7, 0], [0, 0, 13.0]], "electronic_permittivity_tensor": [[7.81, 0, 0], [0, 7.81, 0], [0, 0, 8.16]], "born_charges_e": [{"site": "Hg", "mean": 2.69, "tensor": [[2.69, 0, 0], [0, 2.69, 0], [0, 0, 2.7]]}, {"site": "Zn", "mean": 2.14, "tensor": [[2.11, 0, 0], [0, 2.11, 0], [0, 0, 2.21]]}, {"site": "Se", "mean": -2.16, "tensor": [[-2.17, 0, 0], [0, -2.17, 0], [0, 0, -2.12]]}, {"site": "S", "mean": -2.68, "tensor": [[-2.62, 0, 0], [0, -2.62, 0], [0, 0, -2.79]]}], "infrared_active_frequencies_cm-1": [32, 126, 185, 192, 213, 301], "permittivity_that_each_adds": [1.27, 0.6, 0.57, 2.63, 0.7, 0.46], "other_optical_frequencies_cm-1": [], "highest_polar_longitudinal_frequency_cm-1": 329}, "structure": {"cell": {"a": 4.069, "c": 20.016}, "sites": [["Hg", "3a", 0, 0, 0], ["Zn", "3a", 0, 0, 0.4971], ["Se", "3a", 0, 0, 0.8687], ["S", "3a", 0, 0, 0.3819]], "relaxed_in": "r²SCAN+rVV10", "starting_structure": "a calculated one from the Alexandria database"}, "ground_state": {"method": "r²SCAN+rVV10", "program": "dft", "energy_above_hull_meV_per_atom": 84, "magnetic_order": "none"}, "notes_on_the_results": {"notes": ["The least direct gap is only 0.61 eV in r²SCAN+rVV10, whose gaps are usually too narrow, so the electronic permittivity and the figures that grow with it may be too large. In our tests r²SCAN's ε∞ was 7% above measurement in GaAs, but 29% in Cu₂O, whose band edge has d states.", "Of the 6.22 that the ions add to the mean permittivity, 2.63 comes from the vibration at 192 cm⁻¹ (kinetic energy 48% Zn, 35% Se and 15% S), 1.27 from that at 32 cm⁻¹ (38% Hg, 32% Se and 29% Zn) and 0.70 from that at 213 cm⁻¹ (75% S and 12% Se). The polar vibrations' mean frequency, weighted by what each adds and taken over inverse squares, is 67 cm⁻¹.", "The lowest optical vibration's kinetic energy is 38% Hg, 32% Se and 29% Zn, and the highest one's 78% S and 17% Zn."]}, "run_times": {"this_property": ["r²SCAN+rVV10 finite-difference Γ-point phonons with their ground state (4 atoms, 500 k-points): 64 s on 4 vCPUs (Intel Xeon).", "r²SCAN DFPT permittivity and Born charges with their ground state (4 atoms, 500 k-points, further k-points of its own for the field's response): 37 s on 4 vCPUs (AMD EPYC 9R45).", "Together these used 6.7 vCPU-minutes."]}}